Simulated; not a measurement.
{"formula": "Sr5MgZn4", "space_group": "P4/mmm", "property": "orbital make-up of the electronic states", "method": {"name": "r²SCAN, with Löwdin's projections of the states", "program": "our DFT code", "known_error": "In our tests on 61 crystals, our DFT code and VASP agreed within 0.05 eV on a centre and 1 point on a share nine times in ten, but another choice of orbitals often changes a share by 10 to 60% of itself, and typically moves a centre by 0.1 eV, or by 0.3 for an early metal's d and 0.7 for a metal's p."}, "notes": ["Our DFT code projects the states on free atoms' orbitals, made orthogonal by Löwdin's method, and our own script averages over energy, so counts and shares are approximate.", "A shell's centre is the mean energy of the middle 80% of its filled states, over all its element's atoms, and its marks are the means around their 10% and 90% points. Its count includes its share of the bonds, so a formally empty shell has one too.", "In our tests against measurement (in arXiv:1505.05245 and arXiv:2007.11150), r²SCAN put the d states of Zn and Cd 1.6 to 3.2 eV too high.", "Energies are from the Fermi level, and states are counted down to −17 eV. A shell may have gaps between its marks, so its centre is a mean and needn't be a level. Weight in a distant band can pull a mark far out, and the centre too.", "Densities of states are of both spins, and are converged to about 5%, except beside narrow peaks and in dips. Those at the Fermi level are averaged over about 0.1 eV, so beside a steep edge they take in its tail.", "The empty d shell of Sr is projected on for the shares, and not for the counts.", "The d shell of Sr is wide enough to take in part of the neighbours' states, so its weight at the Fermi level can be too high."], "caution": "Some of these results are doubtful; see the notes after them.", "values": {"filled_shells": {"Zn 3d": {"electrons_per_atom": 10.0, "centre_eV": -7.17, "lower_mark_eV": -7.2, "upper_mark_eV": -7.1}}, "states_at_the_fermi_level_per_eV_per_atom": 0.7, "mean_states_per_eV_per_atom_in_ranges_from_the_fermi_level": {"−1.5 to 0 eV": 0.61, "−0.3 to 0 eV": 0.72, "0 to 0.3 eV": 0.69, "0 to 1.5 eV": 0.59}, "shares_at_the_fermi_level_percent": {"Sr 4d": 59, "the rest": 41}, "states_at_the_fermi_level_per_eV_per_atom_of_its_element": {"Sr 4d": 0.82, "Zn 3d": 0.005}}, "structure": {"cell": {"a": 3.905, "c": 20.126}, "sites": [["Sr", "1a", 0, 0, 0], ["Sr", "2g", 0, 0, 0.1924], ["Sr", "2g", 0, 0, 0.3826], ["Mg", "1d", 0.5, 0.5, 0.5], ["Zn", "2h", 0.5, 0.5, 0.0956], ["Zn", "2h", 0.5, 0.5, 0.2899]], "relaxed_in": "r²SCAN", "starting_structure": "a calculated one from the Alexandria database"}, "ground_state": {"method": "r²SCAN", "program": "our DFT code", "energy_above_hull_meV_per_atom": 39, "magnetic_order": "none"}, "notes_on_the_results": {"notes": ["Within 1.5 eV of the Fermi level the density of states, per eV and atom and averaged over about 0.1 eV, is highest (0.98) at −0.40 eV. It stays above half of that from −0.88 to +1.13 eV. Within 1.5 eV of the Fermi level it is lowest (0.24) at the lower end of that range.", "The rest of the states lies in shells that aren't named, such as most elements' outer s, or in no orbital, as between the atoms. At the Fermi level it is so large that the named shells are a poor description. Most metals' empty p shells aren't projected on, so their neighbours' counts and shares take in part of that weight."]}, "run_times": {"this_property": ["Our DFT code, r²SCAN single point with density of states, 2 runs (10 atoms, 243 k-points, 1,156-point k-mesh for the density of states): 21 to 27 s each on 16 vCPUs (AMD EPYC).", "Of these, the runs added for the analysis of the shells (methods run: r²SCAN) used 7.2 vCPU-minutes.", "Of these, the runs added for the analysis of the Fermi level (methods run: r²SCAN) used 5.6 vCPU-minutes.", "A calculation may also rest on runs that weren't added for it."]}}